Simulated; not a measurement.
{"title": "Electromigration: the electrons' wind on Al as it jumps into a vacancy of Al6Re", "method": "Plane-wave PAW DFT, at 570 eV with a Fermi–Dirac smearing of 0.1 eV and no spin–orbit coupling, in a cell of 112 sites at the cold lattice. r²SCAN relaxed this named jump's ends, from shaken starts, and its path, by a nudged elastic band of five images that also tried three routes to the side, and searched its start and top for lower electronic states. Other routes through the crystal weren't searched here. On a spline through that band, and with no further relaxation, 9 images (half of them by symmetry) gave self-consistent Hamiltonians on 4×4×4 k-points, which the program projected on s, p and d orbitals on 2×2×2. The highest energy is that of a parabola through the top three. The wind is from our own script, and not from that program. It sets each Hamiltonian into the infinite crystal, solves for the scattered waves at the Fermi level (broadened by 0.06 eV) to all orders, fills them as a current would with one relaxation time for all, and sums their work on the atom and its yielding neighbours. Between images it interpolates the Hamiltonians by a cubic, and takes more points of that wherever the force peaks. PBEsol, RPBE and LAK take the same path, scaled to each one's own volume of the crystal, and start from the same spin state. This is a jump in the bulk, whereas atoms in a thin line mostly move along its boundaries and faces. LAK's energies aren't given.", "our tests": "From cells of 64 sites to ones of 108 or 125, r²SCAN's K changed by 1 to 11% for the own atoms of Al, Cu and Mo, by 9 µΩ·cm (over half of a value near zero) for Rh's, and by 40% for Ni in NiAl. From about 100 sites to twice as many, it changed by 7% for that jump and by 4% for one of Al in CuAl2. Twice as many images changed it by 2% or less for Mn in Cu and Nb in Al3Nb, by 3 and 12 µΩ·cm (17% and nearly all, of values near zero) for Ir in IrAl and Rh in RhSi, and by 6 to 48% for Co in Cu, Rh, Ir, W and Co2Si, whose electronic state seems to switch on the way. A band of 11 images changed it by at most 5% in five crooked jumps, and twice the broadening raised Mo's by 11%. On unrelaxed jumps in PBEsol, a rough second route through the program's own linear response gave the force at the top within about 15% in Cu and Al and 35% in Mo. The single relaxation time is untested, and matters most where electrons and holes nearly cancel.", "lab check": "This method missed its lab check. Against 14 firmly measured effective charges times resistivities, nearly all in noble or simple metals, the main method had the wrong sign in 1 (sodium, whose cold cell distorted), and erred by a factor of 1.7 on average, with a wrong sign counted as tenfold. Against 14 less certain ones it had the wrong sign in 4, and the factor was 3.3. In transition metals its sign was wrong in 3 of 4. Most measurements include the direct force, and laboratories differ severalfold. We found none for Ru, Mo, Rh, Ir, W or a compound.", "host": {"formula": "Al6Re", "structure": "space group Cmcm", "space group": "Cmcm (63)", "a, b and c in r²SCAN, Å": [7.588, 6.575, 8.999]}, "jump": {"sites": "from the Al site 8f to another", "length, Å": 2.51, "in units of a, b and c": [0.0, -0.26, -0.2], "its path, in r²SCAN": "With its copies this jump leads only among a few sites, so it carries no matter by itself."}, "result": {"about": "K is the current's work over the whole jump, divided by the jump's length, the charge e and the current density. It's negative where the atom is pushed along the electrons' flow, towards the anode, and K over the metal's resistivity is the wind's part of this jump's effective charge Z*. The field's direct force isn't in it. An element's measured Z* combines all the jumps that carry it through the crystal, and a solute's also has the flow of vacancies around it.", "the wind's coefficient K, in µΩ·cm, for a current along the jump": {"r²SCAN": -11, "PBEsol": -14, "RPBE": -13, "LAK": -8}, "K with the Fermi level 0.05 eV lower and higher, in r²SCAN": [-15, -10], "direction": "The direction is uncertain, as a value lies within 20 µΩ·cm of zero or changes sign with the Fermi level. K's real sign may be the opposite, since this method often had the wrong sign against the few, uncertain measurements in transition metals. This record's doubts may reach the sign too.", "K for other currents, over the jump's length in their direction, in r²SCAN": {"along b": -38, "along c": 13}, "the size of its mean force at 10 MA/cm², in r²SCAN, eV/µm": 0.011, "the highest energy over the start, with no current, eV": {"r²SCAN": 0.7, "PBEsol": 0.57, "RPBE": 0.54}, "rates": {"about": "The common logarithm of (kT/h) exp(−E/kT), per second, for this jump once the vacancy is there, with the highest energy as E. The prefactor is assumed, so it may be a power of ten or two off. In our tests, larger cells changed such barriers by up to 7%, or by up to about 2.5 powers of ten at 105 °C.", "105 °C": {"r²SCAN": 3.6, "PBEsol": 5.3, "RPBE": 5.7}, "400 °C": {"r²SCAN": 7.9, "PBEsol": 8.9, "RPBE": 9.1}}}, "along the path, in r²SCAN": {"the atom's progress along the jump at each image, Å": [0.21, 0.42, 0.68, 0.97, 1.26, 1.54, 1.83, 2.09, 2.31], "energy at each image, eV": [0.0, 0.08, 0.32, 0.59, 0.7, 0.59, 0.32, 0.08, 0.0], "K in each stretch between images, µΩ·cm": [-34, -23, -8, 5, 5, -8, -23, -34], "its nearest atoms in r²SCAN, Å": {"at the start": ["2 Al at 2.66", "1 Re at 2.69", "1 Al at 2.80", "1 Al at 2.88", "1 Al at 2.89", "2 Al at 3.00", "1 Al at 3.05", "1 Al at 3.06"], "at the top": ["2 Al at 2.53", "4 Al at 2.95"]}, "the whole defect's resistivity, µΩ·cm per at.%": {"by our script, with Ziman's formula, along the jump": {"at the start": 33.3, "at the middle image": 21.0}}}, "series": ["The electrons' wind on the host atoms in conductors for wiring"], "structures, in r²SCAN": {"crystal": {"primitive vectors, Å": [[3.7939, -3.2875, 0.0], [3.7939, 3.2875, 0.0], [0.0, 0.0, 8.9985]], "atoms, Å": ["Al 2.4623 0 0", "Al 5.1256 0 4.4993", "Al 5.1256 0 0", "Al 2.4623 0 4.4993", "Al 3.7939 -2.4164 5.4038", "Al 3.7939 2.4164 0.9045", "Al 3.7939 -2.4164 8.094", "Al 3.7939 2.4164 3.5947", "Al 5.1655 -1.9208 2.2496", "Al 2.4224 1.9208 6.7489", "Al 2.4224 -1.9208 2.2496", "Al 5.1655 1.9208 6.7489", "Re 3.7939 0.2799 2.2496", "Re 3.7939 -0.2799 6.7489"], "supercell, in primitive vectors": [[2, -2, 0], [-2, 0, -1], [0, 2, -1]]}, "the jump's two sites, Å": [[3.7939, -2.4164, 5.4038], [3.7939, -4.1586, 3.5947]], "the atom and its nearest at the start, from its first site": ["Al 0.002 -0.059 -0.23", "Al -2.441 -0.87 -0.91", "Al 2.44 -0.886 -0.912", "Re 0 2.128 1.336", "Al -0.001 -0.047 2.571", "Al -1.325 2.406 -0.897", "Al 1.325 2.422 -0.895", "Al -1.369 -2.22 1.34", "Al 1.369 -2.221 1.346", "Al 2.403 1.028 1.307", "Al -2.402 1.029 1.314", "Al 1.366 0.495 -3.092", "Al -1.366 0.496 -3.097", "Re 0 2.712 -3.148", "Al 1.301 -4.039 -0.924", "Al -1.303 -4.058 -0.927", "Re 3.81 -1.156 1.349", "Re -3.808 -1.155 1.35", "Al 0 -1.623 -4.212", "Al 3.801 1.555 -1.814", "Al -3.807 1.556 -1.814"], "the atom and its nearest at the top, from its first site": ["Al 0 -0.871 -0.904", "Al 2.532 -0.882 -0.906", "Al -2.532 -0.859 -0.903", "Al 1.387 0.494 -3.119", "Al -1.387 -2.236 1.31", "Al -1.387 0.494 -3.125", "Al 1.387 -2.236 1.317", "Al -1.307 2.292 -0.894", "Al 1.307 -4.034 -0.915", "Al 0.001 -1.639 -4.242", "Al -0.001 -0.103 2.433", "Al 1.308 2.316 -0.892", "Al -1.308 -4.058 -0.917", "Al 2.375 0.998 1.289", "Al -2.375 -2.74 -3.098", "Al 2.378 -2.743 -3.109", "Al -2.378 1.001 1.3", "Re 0 2.132 1.338", "Re 0 -3.874 -3.147", "Re 0 2.702 -3.152", "Re 0 -4.445 1.343"]}, "run_times": ["r²SCAN relaxation of the perfect crystal (14 atoms): 39 s on 8 vCPUs (Intel Xeon).", "r²SCAN relaxations and nudged elastic band in the DFT code (111 atoms): 4,848 s on 16 vCPUs (Intel Xeon Platinum 8259CL).", "r²SCAN single points along a jump, with their models in local orbitals, in the DFT code (111 atoms): 841 s on 32 vCPUs (AMD EPYC).", "PBEsol stresses of the perfect crystal, for its volume, in the DFT code (14 atoms): 70 s on 8 vCPUs (AMD EPYC).", "PBEsol single points along a jump, with their models in local orbitals, in the DFT code (111 atoms): 1,225 s on 32 vCPUs (AMD EPYC 9755).", "RPBE stresses of the perfect crystal, for its volume, in the DFT code (14 atoms): 71 s on 8 vCPUs (AMD EPYC).", "RPBE single points along a jump, with their models in local orbitals, in the DFT code (111 atoms): 1,462 s on 32 vCPUs (AMD EPYC 9755).", "LAK stresses of the perfect crystal, for its volume, in the DFT code (14 atoms): 175 s on 8 vCPUs (Intel Xeon).", "LAK single points along a jump, with their models in local orbitals, in the DFT code (111 atoms): 1,100 s on 32 vCPUs (AMD EPYC).", "r²SCAN residual resistivity in the DFT code (111 atoms): 574 s on 16 vCPUs (Intel Xeon)."]}